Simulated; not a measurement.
{"series": "dissociative adsorption, as the crystal changes (reaction: SiCl₄(g) → SiCl₃* + Cl*; face: (001)-2×1; cover of the other sites: H; site: the two atoms of one dimer)", "what_changes": "the crystal", "about": "These values are gathered from the members' own records, and the series may have further members that aren't given here. A pair of members is compared in the methods that have both. The methods disagree on it if two put it in opposite orders, each by more than any stated margin, and it's otherwise too close to tell if one is within that margin. Signs are counted likewise. A percentage is null where the mean size is within the margin. Agreement between methods doesn't show that they're right.", "quantities": [{"quantity": "the barrier from the lowest earlier minimum on the surface to the saddle, in eV", "methods_and_checks": [{"for": ["3C-SiC, at the two atoms of one dimer (bare Si and bare Si)"], "about": "Plane-wave PAW DFT on slabs in the DFT code, with no zero-point terms. A learned potential proposed the structures, r²SCAN+rVV10 converged them, and any other method is a single point on those. This sort of step missed our check against measurements. Against 3 measured activation energies of hydrides' and HCl's sticking on Si(001) and Ge(001), with zero-point terms added and the lowest of our mechanisms for each, r²SCAN+rVV10 was off by 0.33 eV on average (98% of their mean size), and too low in each. On the same structures the error was 0.26 eV (77%) in HSE06-D3(BJ), 0.21 eV (62%) in rev-vdW-DF2, 0.19 eV (57%) in RPBE. An apparent activation energy of sticking is only a rough measure of the saddle's energy from the gas. RPBE has no dispersion term, so can put a state that dispersion binds, as it does a large adsorbed molecule, far too high. The methods' agreement is therefore also counted without it."}, {"for": ["Ge, at the two atoms of one dimer (bare Ge and bare Ge)", "Si, at the two atoms of one dimer (bare Si and bare Si)"], "about": "Plane-wave PAW DFT on slabs in the DFT code, with no zero-point terms. A learned potential proposed the structures, r²SCAN+rVV10 converged them, and any other method is a single point on those. This sort of step missed our check against measurements. Against 3 measured activation energies of hydrides' and HCl's sticking on Si(001) and Ge(001), with zero-point terms added and the lowest of our mechanisms for each, r²SCAN+rVV10 was off by 0.33 eV on average (98% of their mean size), and too low in each. On the same structures the error was 0.26 eV (77%) in HSE06-D3(BJ), 0.21 eV (62%) in rev-vdW-DF2, 0.19 eV (57%) in RPBE. An apparent activation energy of sticking is only a rough measure of the saddle's energy from the gas. RPBE has no dispersion term, so can put a state that dispersion binds, as it does a large adsorbed molecule, far too high. The methods' agreement is therefore also counted without it. A value “on a cluster” is a hybrid's on the slab, corrected to the named method on a cluster that is cut from it, and so isn't independent of that hybrid's."}], "members": [{"member": "3C-SiC, at the two atoms of one dimer (bare Si and bare Si)", "r²SCAN+rVV10": 0.17, "HSE06-D3(BJ)": 0.12, "rev-vdW-DF2": 0.17, "RPBE": 0.34}, {"member": "Ge, at the two atoms of one dimer (bare Ge and bare Ge)", "r²SCAN+rVV10": 0.5, "HSE06-D3(BJ)": 0.5, "rev-vdW-DF2": 0.51, "RPBE": 0.57, "ωB97M-V on a cluster": 0.61}, {"member": "Si, at the two atoms of one dimer (bare Si and bare Si)", "r²SCAN+rVV10": 0.34, "HSE06-D3(BJ)": 0.3, "rev-vdW-DF2": 0.31, "RPBE": 0.47, "ωB97M-V on a cluster": 0.37}], "agreement": {"margin": 0.03, "all methods but RPBE and ωB97M-V on a cluster": {"on_each_member's_sign": {"agree": 3, "disagree": 0}, "on_each_pair's_order": {"agree": 3, "disagree": 0}}, "all methods": {"on_each_member's_sign": {"agree": 3, "disagree": 0}, "on_each_pair's_order": {"agree": 3, "disagree": 0}}, "HSE06-D3(BJ) against r²SCAN+rVV10": {"on_each_member's_sign": {"agree": 3, "disagree": 0}, "on_each_pair's_order": {"agree": 3, "disagree": 0}, "mean_difference": -0.03, "mean_absolute_difference_as_percent_of_the_mean_size": 8.9, "mean_absolute_difference_in_changes_between_members_as_percent_of_their_mean_size": 15.2}, "rev-vdW-DF2 against r²SCAN+rVV10": {"on_each_member's_sign": {"agree": 3, "disagree": 0}, "on_each_pair's_order": {"agree": 3, "disagree": 0}, "mean_difference": -0.00667, "mean_absolute_difference_as_percent_of_the_mean_size": 4.0, "mean_absolute_difference_in_changes_between_members_as_percent_of_their_mean_size": 12.1}, "RPBE against r²SCAN+rVV10": {"on_each_member's_sign": {"agree": 3, "disagree": 0}, "on_each_pair's_order": {"agree": 3, "disagree": 0}, "mean_difference": 0.123, "mean_absolute_difference_as_percent_of_the_mean_size": 36.6, "mean_absolute_difference_in_changes_between_members_as_percent_of_their_mean_size": 30.3}, "ωB97M-V on a cluster against r²SCAN+rVV10": {"on_each_member's_sign": {"agree": 2, "disagree": 0}, "on_each_pair's_order": {"agree": 1, "disagree": 0}, "mean_difference": 0.07, "mean_absolute_difference_as_percent_of_the_mean_size": 16.7, "mean_absolute_difference_in_changes_between_members_as_percent_of_their_mean_size": 50.0}}}, {"quantity": "the largest rise on the whole way from the reactants to the products, any desorption included, in eV", "methods_and_checks": [{"for": ["3C-SiC, at the two atoms of one dimer (bare Si and bare Si)"], "about": "Plane-wave PAW DFT on slabs in the DFT code, with no zero-point terms. A learned potential proposed the structures, r²SCAN+rVV10 converged them, and any other method is a single point on those. This sort of step missed our check against measurements. Against 3 measured activation energies of hydrides' and HCl's sticking on Si(001) and Ge(001), with zero-point terms added and the lowest of our mechanisms for each, r²SCAN+rVV10 was off by 0.33 eV on average (98% of their mean size), and too low in each. On the same structures the error was 0.26 eV (77%) in HSE06-D3(BJ), 0.21 eV (62%) in rev-vdW-DF2, 0.19 eV (57%) in RPBE. An apparent activation energy of sticking is only a rough measure of the saddle's energy from the gas. RPBE has no dispersion term, so can put a state that dispersion binds, as it does a large adsorbed molecule, far too high. The methods' agreement is therefore also counted without it."}, {"for": ["Ge, at the two atoms of one dimer (bare Ge and bare Ge)", "Si, at the two atoms of one dimer (bare Si and bare Si)"], "about": "Plane-wave PAW DFT on slabs in the DFT code, with no zero-point terms. A learned potential proposed the structures, r²SCAN+rVV10 converged them, and any other method is a single point on those. This sort of step missed our check against measurements. Against 3 measured activation energies of hydrides' and HCl's sticking on Si(001) and Ge(001), with zero-point terms added and the lowest of our mechanisms for each, r²SCAN+rVV10 was off by 0.33 eV on average (98% of their mean size), and too low in each. On the same structures the error was 0.26 eV (77%) in HSE06-D3(BJ), 0.21 eV (62%) in rev-vdW-DF2, 0.19 eV (57%) in RPBE. An apparent activation energy of sticking is only a rough measure of the saddle's energy from the gas. RPBE has no dispersion term, so can put a state that dispersion binds, as it does a large adsorbed molecule, far too high. The methods' agreement is therefore also counted without it. A value “on a cluster” is a hybrid's on the slab, corrected to the named method on a cluster that is cut from it, and so isn't independent of that hybrid's."}], "members": [{"member": "3C-SiC, at the two atoms of one dimer (bare Si and bare Si)", "r²SCAN+rVV10": 0.17, "HSE06-D3(BJ)": 0.12, "rev-vdW-DF2": 0.17, "RPBE": 0.69}, {"member": "Ge, at the two atoms of one dimer (bare Ge and bare Ge)", "r²SCAN+rVV10": 0.5, "HSE06-D3(BJ)": 0.5, "rev-vdW-DF2": 0.51, "RPBE": 0.86, "ωB97M-V on a cluster": 0.61}, {"member": "Si, at the two atoms of one dimer (bare Si and bare Si)", "r²SCAN+rVV10": 0.34, "HSE06-D3(BJ)": 0.3, "rev-vdW-DF2": 0.31, "RPBE": 0.67, "ωB97M-V on a cluster": 0.37}], "agreement": {"margin": 0.03, "all methods but RPBE and ωB97M-V on a cluster": {"on_each_member's_sign": {"agree": 3, "disagree": 0}, "on_each_pair's_order": {"agree": 3, "disagree": 0}}, "all methods": {"on_each_member's_sign": {"agree": 3, "disagree": 0}, "on_each_pair's_order": {"agree": 2, "disagree": 0, "too_close_to_tell": 1}}, "HSE06-D3(BJ) against r²SCAN+rVV10": {"on_each_member's_sign": {"agree": 3, "disagree": 0}, "on_each_pair's_order": {"agree": 3, "disagree": 0}, "mean_difference": -0.03, "mean_absolute_difference_as_percent_of_the_mean_size": 8.9, "mean_absolute_difference_in_changes_between_members_as_percent_of_their_mean_size": 15.2}, "rev-vdW-DF2 against r²SCAN+rVV10": {"on_each_member's_sign": {"agree": 3, "disagree": 0}, "on_each_pair's_order": {"agree": 3, "disagree": 0}, "mean_difference": -0.00667, "mean_absolute_difference_as_percent_of_the_mean_size": 4.0, "mean_absolute_difference_in_changes_between_members_as_percent_of_their_mean_size": 12.1}, "RPBE against r²SCAN+rVV10": {"on_each_member's_sign": {"agree": 3, "disagree": 0}, "on_each_pair's_order": {"agree": 2, "disagree": 0, "too_close_to_tell": 1}, "mean_difference": 0.403, "mean_absolute_difference_as_percent_of_the_mean_size": 119.8, "mean_absolute_difference_in_changes_between_members_as_percent_of_their_mean_size": 57.6}, "ωB97M-V on a cluster against r²SCAN+rVV10": {"on_each_member's_sign": {"agree": 2, "disagree": 0}, "on_each_pair's_order": {"agree": 1, "disagree": 0}, "mean_difference": 0.07, "mean_absolute_difference_as_percent_of_the_mean_size": 16.7, "mean_absolute_difference_in_changes_between_members_as_percent_of_their_mean_size": 50.0}}}, {"quantity": "the saddle's energy from the gas, in eV", "methods_and_checks": [{"for": ["3C-SiC, at the two atoms of one dimer (bare Si and bare Si)"], "about": "Plane-wave PAW DFT on slabs in the DFT code, with no zero-point terms. A learned potential proposed the structures, r²SCAN+rVV10 converged them, and any other method is a single point on those. This sort of step missed our check against measurements. Against 3 measured activation energies of hydrides' and HCl's sticking on Si(001) and Ge(001), with zero-point terms added and the lowest of our mechanisms for each, r²SCAN+rVV10 was off by 0.33 eV on average (98% of their mean size), and too low in each. On the same structures the error was 0.26 eV (77%) in HSE06-D3(BJ), 0.21 eV (62%) in rev-vdW-DF2, 0.19 eV (57%) in RPBE. An apparent activation energy of sticking is only a rough measure of the saddle's energy from the gas. RPBE has no dispersion term, so can put a state that dispersion binds, as it does a large adsorbed molecule, far too high. The methods' agreement is therefore also counted without it."}, {"for": ["Ge, at the two atoms of one dimer (bare Ge and bare Ge)", "Si, at the two atoms of one dimer (bare Si and bare Si)"], "about": "Plane-wave PAW DFT on slabs in the DFT code, with no zero-point terms. A learned potential proposed the structures, r²SCAN+rVV10 converged them, and any other method is a single point on those. This sort of step missed our check against measurements. Against 3 measured activation energies of hydrides' and HCl's sticking on Si(001) and Ge(001), with zero-point terms added and the lowest of our mechanisms for each, r²SCAN+rVV10 was off by 0.33 eV on average (98% of their mean size), and too low in each. On the same structures the error was 0.26 eV (77%) in HSE06-D3(BJ), 0.21 eV (62%) in rev-vdW-DF2, 0.19 eV (57%) in RPBE. An apparent activation energy of sticking is only a rough measure of the saddle's energy from the gas. RPBE has no dispersion term, so can put a state that dispersion binds, as it does a large adsorbed molecule, far too high. The methods' agreement is therefore also counted without it. A value “on a cluster” is a hybrid's on the slab, corrected to the named method on a cluster that is cut from it, and so isn't independent of that hybrid's."}], "members": [{"member": "3C-SiC, at the two atoms of one dimer (bare Si and bare Si)", "r²SCAN+rVV10": -0.25, "HSE06-D3(BJ)": -0.53, "rev-vdW-DF2": -0.23, "RPBE": 0.69}, {"member": "Ge, at the two atoms of one dimer (bare Ge and bare Ge)", "r²SCAN+rVV10": 0.07, "HSE06-D3(BJ)": -0.11, "rev-vdW-DF2": 0.11, "RPBE": 0.86, "ωB97M-V on a cluster": 0.02}, {"member": "Si, at the two atoms of one dimer (bare Si and bare Si)", "r²SCAN+rVV10": -0.03, "HSE06-D3(BJ)": -0.25, "rev-vdW-DF2": -0.07, "RPBE": 0.67, "ωB97M-V on a cluster": -0.15}], "agreement": {"margin": 0.03, "all methods but RPBE and ωB97M-V on a cluster": {"on_each_member's_sign": {"agree": 1, "disagree": 1, "too_close_to_tell": 1}, "on_each_pair's_order": {"agree": 3, "disagree": 0}}, "all methods": {"on_each_member's_sign": {"agree": 0, "disagree": 3}, "on_each_pair's_order": {"agree": 2, "disagree": 0, "too_close_to_tell": 1}}, "HSE06-D3(BJ) against r²SCAN+rVV10": {"on_each_member's_sign": {"agree": 1, "disagree": 1, "too_close_to_tell": 1}, "on_each_pair's_order": {"agree": 3, "disagree": 0}, "mean_difference": -0.227, "mean_absolute_difference_as_percent_of_the_mean_size": 194.3, "mean_absolute_difference_in_changes_between_members_as_percent_of_their_mean_size": 31.3}, "rev-vdW-DF2 against r²SCAN+rVV10": {"on_each_member's_sign": {"agree": 2, "disagree": 0, "too_close_to_tell": 1}, "on_each_pair's_order": {"agree": 3, "disagree": 0}, "mean_difference": 0.00667, "mean_absolute_difference_as_percent_of_the_mean_size": 28.6, "mean_absolute_difference_in_changes_between_members_as_percent_of_their_mean_size": 25.0}, "RPBE against r²SCAN+rVV10": {"on_each_member's_sign": {"agree": 1, "disagree": 1, "too_close_to_tell": 1}, "on_each_pair's_order": {"agree": 2, "disagree": 0, "too_close_to_tell": 1}, "mean_difference": 0.81, "mean_absolute_difference_as_percent_of_the_mean_size": 694.3, "mean_absolute_difference_in_changes_between_members_as_percent_of_their_mean_size": 75.0}, "ωB97M-V on a cluster against r²SCAN+rVV10": {"on_each_member's_sign": {"agree": 0, "disagree": 0, "too_close_to_tell": 2}, "on_each_pair's_order": {"agree": 1, "disagree": 0}, "mean_difference": -0.085, "mean_absolute_difference_as_percent_of_the_mean_size": 170.0, "mean_absolute_difference_in_changes_between_members_as_percent_of_their_mean_size": 70.0}}}, {"quantity": "the adsorption energy, in eV", "methods_and_checks": [{"for": ["3C-SiC, at the two atoms of one dimer (bare Si and bare Si)"], "about": "Plane-wave PAW DFT on slabs in the DFT code, with no zero-point terms. A learned potential proposed the structures, r²SCAN+rVV10 converged them, and any other method is a single point on those. This sort of step missed our check against measurements. Against 3 measured activation energies of hydrides' and HCl's sticking on Si(001) and Ge(001), with zero-point terms added and the lowest of our mechanisms for each, r²SCAN+rVV10 was off by 0.33 eV on average (98% of their mean size), and too low in each. On the same structures the error was 0.26 eV (77%) in HSE06-D3(BJ), 0.21 eV (62%) in rev-vdW-DF2, 0.19 eV (57%) in RPBE. An apparent activation energy of sticking is only a rough measure of the saddle's energy from the gas. RPBE has no dispersion term, so can put a state that dispersion binds, as it does a large adsorbed molecule, far too high. The methods' agreement is therefore also counted without it."}, {"for": ["Ge, at the two atoms of one dimer (bare Ge and bare Ge)", "Si, at the two atoms of one dimer (bare Si and bare Si)"], "about": "Plane-wave PAW DFT on slabs in the DFT code, with no zero-point terms. A learned potential proposed the structures, r²SCAN+rVV10 converged them, and any other method is a single point on those. This sort of step missed our check against measurements. Against 3 measured activation energies of hydrides' and HCl's sticking on Si(001) and Ge(001), with zero-point terms added and the lowest of our mechanisms for each, r²SCAN+rVV10 was off by 0.33 eV on average (98% of their mean size), and too low in each. On the same structures the error was 0.26 eV (77%) in HSE06-D3(BJ), 0.21 eV (62%) in rev-vdW-DF2, 0.19 eV (57%) in RPBE. An apparent activation energy of sticking is only a rough measure of the saddle's energy from the gas. RPBE has no dispersion term, so can put a state that dispersion binds, as it does a large adsorbed molecule, far too high. The methods' agreement is therefore also counted without it. A value “on a cluster” is a hybrid's on the slab, corrected to the named method on a cluster that is cut from it, and so isn't independent of that hybrid's."}], "members": [{"member": "3C-SiC, at the two atoms of one dimer (bare Si and bare Si)", "r²SCAN+rVV10": -0.42, "HSE06-D3(BJ)": -0.65, "rev-vdW-DF2": -0.4, "RPBE": 0.35}, {"member": "Ge, at the two atoms of one dimer (bare Ge and bare Ge)", "r²SCAN+rVV10": -0.43, "HSE06-D3(BJ)": -0.62, "rev-vdW-DF2": -0.4, "RPBE": 0.29, "ωB97M-V on a cluster": -0.59}, {"member": "Si, at the two atoms of one dimer (bare Si and bare Si)", "r²SCAN+rVV10": -0.37, "HSE06-D3(BJ)": -0.55, "rev-vdW-DF2": -0.39, "RPBE": 0.2, "ωB97M-V on a cluster": -0.51}], "agreement": {"margin": 0.03, "all methods but RPBE and ωB97M-V on a cluster": {"on_each_member's_sign": {"agree": 3, "disagree": 0}, "on_each_pair's_order": {"agree": 0, "disagree": 0, "too_close_to_tell": 3}}, "all methods": {"on_each_member's_sign": {"agree": 0, "disagree": 3}, "on_each_pair's_order": {"agree": 0, "disagree": 2, "too_close_to_tell": 1}}, "HSE06-D3(BJ) against r²SCAN+rVV10": {"on_each_member's_sign": {"agree": 3, "disagree": 0}, "on_each_pair's_order": {"agree": 2, "disagree": 0, "too_close_to_tell": 1}, "mean_difference": -0.2, "mean_absolute_difference_as_percent_of_the_mean_size": 49.2, "mean_absolute_difference_in_changes_between_members_as_percent_of_their_mean_size": 83.3}, "rev-vdW-DF2 against r²SCAN+rVV10": {"on_each_member's_sign": {"agree": 3, "disagree": 0}, "on_each_pair's_order": {"agree": 0, "disagree": 0, "too_close_to_tell": 3}, "mean_difference": 0.01, "mean_absolute_difference_as_percent_of_the_mean_size": 5.7, "mean_absolute_difference_in_changes_between_members_as_percent_of_their_mean_size": 83.3}, "RPBE against r²SCAN+rVV10": {"on_each_member's_sign": {"agree": 0, "disagree": 3}, "on_each_pair's_order": {"agree": 0, "disagree": 2, "too_close_to_tell": 1}, "mean_difference": 0.687, "mean_absolute_difference_as_percent_of_the_mean_size": 168.9, "mean_absolute_difference_in_changes_between_members_as_percent_of_their_mean_size": 333.3}, "ωB97M-V on a cluster against r²SCAN+rVV10": {"on_each_member's_sign": {"agree": 2, "disagree": 0}, "on_each_pair's_order": {"agree": 1, "disagree": 0}, "mean_difference": -0.15, "mean_absolute_difference_as_percent_of_the_mean_size": 37.5, "mean_absolute_difference_in_changes_between_members_as_percent_of_their_mean_size": 33.3}}}, {"quantity": "the reaction energy, in eV", "methods_and_checks": [{"for": ["3C-SiC, at the two atoms of one dimer (bare Si and bare Si)"], "about": "Plane-wave PAW DFT on slabs in the DFT code, with no zero-point terms. A learned potential proposed the structures, r²SCAN+rVV10 converged them, and any other method is a single point on those. This sort of step missed our check against measurements. Against 3 measured activation energies of hydrides' and HCl's sticking on Si(001) and Ge(001), with zero-point terms added and the lowest of our mechanisms for each, r²SCAN+rVV10 was off by 0.33 eV on average (98% of their mean size), and too low in each. On the same structures the error was 0.26 eV (77%) in HSE06-D3(BJ), 0.21 eV (62%) in rev-vdW-DF2, 0.19 eV (57%) in RPBE. An apparent activation energy of sticking is only a rough measure of the saddle's energy from the gas. RPBE has no dispersion term, so can put a state that dispersion binds, as it does a large adsorbed molecule, far too high. The methods' agreement is therefore also counted without it."}, {"for": ["Ge, at the two atoms of one dimer (bare Ge and bare Ge)", "Si, at the two atoms of one dimer (bare Si and bare Si)"], "about": "Plane-wave PAW DFT on slabs in the DFT code, with no zero-point terms. A learned potential proposed the structures, r²SCAN+rVV10 converged them, and any other method is a single point on those. This sort of step missed our check against measurements. Against 3 measured activation energies of hydrides' and HCl's sticking on Si(001) and Ge(001), with zero-point terms added and the lowest of our mechanisms for each, r²SCAN+rVV10 was off by 0.33 eV on average (98% of their mean size), and too low in each. On the same structures the error was 0.26 eV (77%) in HSE06-D3(BJ), 0.21 eV (62%) in rev-vdW-DF2, 0.19 eV (57%) in RPBE. An apparent activation energy of sticking is only a rough measure of the saddle's energy from the gas. RPBE has no dispersion term, so can put a state that dispersion binds, as it does a large adsorbed molecule, far too high. The methods' agreement is therefore also counted without it. A value “on a cluster” is a hybrid's on the slab, corrected to the named method on a cluster that is cut from it, and so isn't independent of that hybrid's."}], "members": [{"member": "3C-SiC, at the two atoms of one dimer (bare Si and bare Si)", "r²SCAN+rVV10": -2.87, "HSE06-D3(BJ)": -3.32, "rev-vdW-DF2": -2.63, "RPBE": -1.47}, {"member": "Ge, at the two atoms of one dimer (bare Ge and bare Ge)", "r²SCAN+rVV10": -1.79, "HSE06-D3(BJ)": -2.05, "rev-vdW-DF2": -1.49, "RPBE": -0.71, "ωB97M-V on a cluster": -1.94}, {"member": "Si, at the two atoms of one dimer (bare Si and bare Si)", "r²SCAN+rVV10": -2.6, "HSE06-D3(BJ)": -2.86, "rev-vdW-DF2": -2.47, "RPBE": -1.54, "ωB97M-V on a cluster": -2.76}], "agreement": {"margin": 0.03, "all methods but RPBE and ωB97M-V on a cluster": {"on_each_member's_sign": {"agree": 3, "disagree": 0}, "on_each_pair's_order": {"agree": 3, "disagree": 0}}, "all methods": {"on_each_member's_sign": {"agree": 3, "disagree": 0}, "on_each_pair's_order": {"agree": 2, "disagree": 1}}, "HSE06-D3(BJ) against r²SCAN+rVV10": {"on_each_member's_sign": {"agree": 3, "disagree": 0}, "on_each_pair's_order": {"agree": 3, "disagree": 0}, "mean_difference": -0.323, "mean_absolute_difference_as_percent_of_the_mean_size": 13.4, "mean_absolute_difference_in_changes_between_members_as_percent_of_their_mean_size": 17.6}, "rev-vdW-DF2 against r²SCAN+rVV10": {"on_each_member's_sign": {"agree": 3, "disagree": 0}, "on_each_pair's_order": {"agree": 3, "disagree": 0}, "mean_difference": 0.223, "mean_absolute_difference_as_percent_of_the_mean_size": 9.2, "mean_absolute_difference_in_changes_between_members_as_percent_of_their_mean_size": 15.7}, "RPBE against r²SCAN+rVV10": {"on_each_member's_sign": {"agree": 3, "disagree": 0}, "on_each_pair's_order": {"agree": 2, "disagree": 1}, "mean_difference": 1.18, "mean_absolute_difference_as_percent_of_the_mean_size": 48.8, "mean_absolute_difference_in_changes_between_members_as_percent_of_their_mean_size": 31.5}, "ωB97M-V on a cluster against r²SCAN+rVV10": {"on_each_member's_sign": {"agree": 2, "disagree": 0}, "on_each_pair's_order": {"agree": 1, "disagree": 0}, "mean_difference": -0.155, "mean_absolute_difference_as_percent_of_the_mean_size": 7.1, "mean_absolute_difference_in_changes_between_members_as_percent_of_their_mean_size": 1.2}}}]}